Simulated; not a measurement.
{"formula": "BiIrS", "space_group": "P2_13", "property": "pair of antisites", "of": {"defect": "Bi and Ir on each other's sites", "charge": 0}, "method": {"name": "r²SCAN supercell, relaxed in a fixed cell", "program": "dft", "known_error": "It wasn't checked against measurement; in our tests larger cells changed it by up to 0.52 eV, and may change it by more where the two atoms aren't neighbours or leave their sites."}, "notes": ["Two nearby atoms of unlike elements, from among Bi and Ir, were exchanged in a supercell of 72 atoms that repeats every 10.7 Å, and all atoms were relaxed in the fixed cell.", "Only the neutral defect was calculated, though in a crystal with a gap a charged one may cost less.", "The values leave out spin–orbit coupling.", "The remaining notes are on the crystal's structure and ground state.", "Without spin–orbit coupling, the gap in r²SCAN of a compound of Pb, Bi or Po can be far wider than the real one, as it is in PbTe and Bi₂Te₃.", "With spin–orbit coupling a gap in r²SCAN is usually too narrow, so it needn't be nearer the real one than the gap without."], "structure": {"cell": {"a": 6.185}, "sites": [["Bi", "4a", 0.3711, 0.3711, 0.3711], ["Ir", "4a", 0.0217, 0.0217, 0.0217], ["S", "4a", 0.6175, 0.6175, 0.6175]], "relaxed_in": "r²SCAN", "starting_structure": "a calculated one from the Materials Project"}, "values": {"energy_to_exchange_two_nearby_atoms_eV": 4.27}, "ground_state": {"method": "r²SCAN", "program": "dft", "energy_above_hull_meV_per_atom": 0, "magnetic_order": "none"}, "notes_on_the_results": {"notes": ["The pair is Bi–Ir (2.69 Å), whose exchange takes 4.27 eV.", "The mean distance to the atoms that were nearest to each site goes from 2.67 to 2.50 Å with Ir on Bi's site (1 Bi, 2 Ir and 1 S, which end at 2.22 to 2.64 Å) and from 2.57 to 2.87 Å with Bi on Ir's site (1 Ir, 2 Bi and 3 S, which end at 2.64 to 3.16 Å). Those atoms are each site's nearest before the swap, and needn't be so afterwards. The distances that shorten by 0.4 Å or more, to under 3.6 Å, are 1 Ir–S from 2.64 to 2.22 Å, 1 Bi–Ir from 3.79 to 3.32 Å, 1 Ir–Ir from 3.93 to 3.34 Å and 1 Ir–S from 3.53 to 3.11 Å.", "The crystal's gap in r²SCAN is 0.96 eV, and the swap leaves 2.0 electrons in it, about 0.3 eV above the valence band. Further filled levels lie up to about 0.1 eV above the valence band.", "A learned potential (PET-OMat) gave DFT its first guess, and found no other low minimum by pushing the atoms around this pair, leaving aside any in which it goes back."]}, "run_times": {"this_property": ["The learned potential PET-OMat, relaxations of a supercell with an antisite pair (72 atoms, 1 defect position): 38 s on 16 vCPUs (AMD EPYC).", "r²SCAN relaxation in a fixed cell, 2 runs (72 atoms, 4 k-points): 34 s (6 steps) and 37 s (4 steps) on 16 vCPUs (AMD EPYC).", "r²SCAN single point, 3 runs (72 atoms): from 37 s (4 k-points, spin-polarised) to 60 s (16 k-points) on 16 vCPUs (AMD EPYC), summing to 2.3 min.", "r²SCAN single point, 2 runs (12 atoms): 9 s (24 k-points) and 32 s (96 k-points) on 4 vCPUs (AMD EPYC).", "Together these used 69 vCPU-minutes.", "Its runs, timed or not, include those on the perfect crystal."]}}